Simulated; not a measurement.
{"formula": "Ti4MnIr", "space_group": "P4/mmm", "property": "optical response and colour of a metal", "method": {"name": "r²SCAN", "program": "dft", "known_error": "In our tests on 21 metals, its reflectance near 633 nm missed the measured one by 4 percentage points in the median, but by 19 to 28 in copper, TiN and AuAl₂, and in an earlier test by 38 in VN."}, "notes": ["The spectrum is that of independent particles, without local fields or spin–orbit coupling. The free electrons' damping isn't calculated, but taken as 0.1 eV. The transitions between bands are smeared by 0.1 eV, and their lifetimes, which would smooth peaks and dips, are left out.", "A reflectance is a flat surface's at normal incidence, and the colour is that of its mirror reflection in daylight. They and ε are means over polarisations. The film is free-standing and has that mean ε, and the sunlight is AM1.5G. The sphere is far smaller than the wavelength, and a value for a range is a mean over photon energy. The dip is the lowest clear local minimum from 390 to 750 nm, and its place is only rough.", "These are the figures of the magnetic order that is given, and can change much with that order. The plasma energy and colour can be far off if the moments are false.", "The lowest plasmon is taken as the first energy at which ε₁ rises through zero with an ε₂ under 2, or under 5 if that zero is sharp. The strongest peak of energy loss can lie far higher. Over 8 eV ε₁ often grazes zero, so the plasmon can be many eV wide, and another zero could have counted. Its energy hasn't been tested against measurement.", "The remaining notes are on the crystal's structure and ground state.", "r²SCAN can give a metal moments that are too large, or that the real one lacks, and can choose the wrong order."], "values": {"unscreened_plasma_energy_of_free_electrons_eV": 3.62, "least_unscreened_plasma_energy_over_polarisations_eV": 1.47, "polarisation_of_plasmon_and_onset": "across c", "lowest_plasmon_eV": 10.27, "interband_onset_eV": null, "reflectance_percent": {"450 nm": 52, "550 nm": 59, "633 nm": 57, "650 nm": 57}, "permittivity_at_633_nm": {"ε1": 5.4, "ε2": 29}, "dip_in_reflectance": {"wavelength_nm": 400, "reflectance_percent": 50}, "interband_ε2": {"0.5 eV": 73, "0.75 eV": 49, "1 eV": 33, "1.25 eV": 28, "1.5 eV": 27, "2 eV": 29, "3 eV": 18, "5 eV": 11}, "colour_CIELAB": {"L*": 80, "a*": -1, "b*": 5, "C*": 5}, "sunlight_absorbed_by_an_opaque_piece_percent": 42, "daylight_through_a_10_nm_film_percent": 17, "width_of_hyperbolic_range_eV": 0.0, "absorption_of_a_small_sphere_in_water_um2_per_um3": {"400 to 700 nm": 11, "700 to 1350 nm": 4.4}, "mean_interband_ε2_from_800_to_2500_nm": 39}, "structure": {"cell": {"a": 3.062, "c": 9.619}, "sites": [["Ti", "2g", 0, 0, 0.3361], ["Ti", "2h", 0.5, 0.5, 0.1514], ["Mn", "1a", 0, 0, 0], ["Ir", "1d", 0.5, 0.5, 0.5]], "relaxed_in": "r²SCAN", "starting_structure": "a calculated one from the Alexandria database"}, "ground_state": {"method": "r²SCAN", "program": "dft", "energy_above_hull_meV_per_atom": 69, "magnetic_order": "antiferromagnetic"}, "notes_on_the_results": {"notes": ["The free electrons' plasma energy is 3.62 eV (4.3 across c and 1.5 along c). The plasmon is given for light polarised across c, where the crystal conducts best. That polarisation's ε₁ first rises through zero at 1.09 eV, but with an ε₂ of 33 that is too damped to count as a plasmon. The lowest zero that is sharp, or has little loss, is the plasmon at 10.27 eV.", "For light polarised across c, the ε₂ of the transitions between bands is already over 1 at 0.3 eV, the lowest energy that is looked at, so no onset is given. A clear window, in which it stays under 1 just above the plasmon, is looked for only where the plasmon lies under 5 eV.", "At 633 nm, depending on the polarisation, it reflects 59% across c and 54% along c, a contrast of 4 points by the unrounded values.", "The absorption of a small sphere of it in water has no strong, clear peak between 0.5 and 5 eV, but rises to 43 μm² per μm³ by 5 eV. The sphere's plasmon needs ε₁ near −3.5 and a small ε₂.", "From 2.10 eV to 2.56 eV, ε₁ is negative for one polarisation and positive for another, and that is the widest of several such stretches. But to count as hyperbolic it has to be larger in size than ε₂ in both, and no such range is 0.05 eV wide. Within that stretch it comes nearest at 2.28 eV, where ε is −3.9 + 24i across c and 4.3 + 26i along c."]}, "run_times": {"this_property": ["r²SCAN single point with independent-particle optics (12 atoms, 512 k-points, 128-point k-mesh for the optics, 200 bands, k·p interpolation between the k-points, spin-polarised): 61 s on 16 vCPUs (AMD EPYC)."]}}